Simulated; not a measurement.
{"material": "amorphous SiO₂/largely crystalline HfO₂ with an oxide layer of 75% Mg and 25% Sr", "family": "dipole layers between amorphous silica and largely crystalline hafnia", "design": {"dopant": "Sr", "codopant": "Mg", "share": 75}, "added_cations_1e14_per_cm2": {"Mg": 5.44, "Sr": 1.81}, "method": "Learned potentials made this structure. NEP89 quenched the two films, and PET-MAD relaxed them, and then, with every mass set to 25 u, melted the middle of the stack at 5000 K, held it at 3200 K for 4.5 ps, cooled it to 1400 K in 9 ps and then to 100 K, and relaxed it. r²SCAN at 500 eV (PAW, Γ point, dipole correction) then relaxed it for up to 12 steps, towards 0.12 eV/Å. Atoms tagged 0 stayed where the potentials put them, and those tagged 2 moved as one body. The undoped stacks' and crystalline oxides' values were calculated beforehand in the DFT code, with the same PAW files. A threshold shift is the vacuum step of a blank, which is the same stack with a layer of HfO₂, less this stack's.", "check_against_measurements": "This method missed its check: for six elements, differences between mean shifts were 0.32 V off, where 0.25 was allowed and predicting no change gives 0.44. That supports a large change's direction, and not its size. The other quantities are unchecked. Measured with Sr alone, in other stacks: the most negative of five caps of unknown dose (Kirsch et al., Applied Physics Letters, 2008), whose shifts were 0.25 to 0.6 V in size (Sivasubramani et al., VLSI Symposium 2007).", "limits": "There is no silicon channel, gate metal or fixed charge, and the layer was put at the interface by hand. The potentials have no explicit long-range electrostatics. PET-MAD's energies favour large dipoles more than r²SCAN's do, so it probably exaggerates differences between layers. The slab's free faces can set its gap. The melt's height is fixed by an assumed volume for each oxide, which the added thickness mostly repeats.", "note": "This is one small glass. Its step scatters from glass to glass by 0.6 to 1.2 V, depending on the layer, so only the mean of many is a prediction. A state's shares are as the DFT code divides it among the atoms, and another division would give other shares.", "zero_of_the_shifts": "The blank only adds HfO₂ to HfO₂, which should shift nothing, yet its vacuum step lies 0.26 ± 0.05 V from that of the stack with no layer, for an unknown cause. So the zero of these shifts is unsure by about that much, and those from the blank were mostly more negative than the measured ones.", "threshold_shift_of_all_cells_V": {"mean": -0.595, "standard_error": 0.08, "cells": 128, "mean_from_the_stack_with_no_layer": -0.33}, "r2SCAN": {"vacuum_step_hafnia_less_silica_eV": 1.752, "slab_gap_eV": 2.394, "highest_filled_state_shares": {"O": 0.95, "Si": 0.0, "Hf": 0.04, "Mg": 0.0, "Sr": 0.0}, "lowest_empty_state_shares": {"O": 0.71, "Si": 0.22, "Hf": 0.0, "Mg": 0.0, "Sr": 0.06}, "threshold_shift_V": -3.042, "largest_force_left_eV_per_angstrom": 0.08, "dopants": {"Mg": {"effective_coordination_number": 3.87, "oxygen_bond_angstrom": 1.993, "share_of_its_oxygens_on_Si": 0.42, "share_of_its_oxygens_on_Hf": 0.79}, "Sr": {"effective_coordination_number": 5.9, "oxygen_bond_angstrom": 2.563, "share_of_its_oxygens_on_Si": 0.85, "share_of_its_oxygens_on_Hf": 0.15}}, "Si_O_Si_bridges": 40, "oxygens_on_one_Si": 16, "O_O_bonds": 0}, "structure_from_the_learned_potentials": {"cell_angstrom": [10.5, 10.5, 28.0], "elements": "O Si O Si O O O Si Si Si Si O O O O O O O Si O O O O O O O O Si Si O O O Si Si Si Si O O O O O Si O Si Si O O Si O O O Si Si Si O O Si O O O O O O O O O O Si Si O O Si O O O Hf Hf O O O O Hf Hf O O Hf O O O Hf Hf O Hf O O O O O O Hf Hf Hf O Hf Hf O O O O O O O O O Hf Hf Hf O O O O Hf Hf O O O Hf O O Hf O Hf Hf O Hf O O O O Hf O O O O O Mg Sr Mg O Mg Mg O O O O Sr O Mg Mg O", "tags": "0001110010001000011100110010001011000011000011100001111111001111101111101221112211222212211111211122221112111111111222212222221111212121221222221111111111111111", "positions_angstrom": [[5.39, 8.342, 5.678], [2.246, 3.444, 5.762], [2.34, 6.485, 7.746], [2.796, 7.51, 14.121], [8.976, 5.497, 10.307], [3.57, 7.527, 12.652], [1.194, 2.421, 5.044], [0.856, 8.887, 6.26], [8.987, 4.219, 9.324], [4.861, 2.137, 6.376], [2.404, 6.354, 6.116], [0.125, 1.775, 7.369], [9.886, 9.533, 10.026], [1.341, 10.381, 5.822], [5.27, 7.155, 7.993], [6.27, 3.005, 6.388], [5.158, 4.375, 8.236], [8.753, 1.75, 14.517], [0.757, 8.932, 15.53], [6.145, 7.503, 11.953], [3.773, 2.955, 5.469], [7.704, 4.504, 8.272], [4.753, 9.778, 12.425], [6.182, 6.99, 14.482], [3.962, 6.274, 5.748], [1.108, 8.76, 7.858], [1.933, 8.465, 10.06], [6.443, 4.4, 7.241], [5.823, 9.786, 6.291], [7.312, 9.922, 5.702], [10.426, 7.668, 11.657], [1.628, 7.661, 5.522], [7.086, 7.606, 13.302], [7.378, 2.011, 10.657], [0.986, 2.712, 8.349], [5.941, 8.342, 8.849], [6.418, 5.698, 6.249], [5.719, 9.681, 7.92], [2.064, 8.942, 14.498], [2.625, 9.174, 17.88], [4.353, 1.982, 7.927], [0.433, 1.247, 5.866], [5.031, 0.62, 5.818], [8.786, 10.09, 6.255], [0.599, 9.028, 11.039], [4.838, 8.501, 10.095], [3.658, 7.192, 15.478], [1.553, 7.498, 8.759], [9.752, 8.802, 5.992], [9.444, 0.815, 5.403], [1.853, 4.984, 5.426], [2.688, 2.454, 10.804], [10.326, 6.166, 10.973], [4.766, 8.317, 11.812], [3.638, 0.57, 15.84], [2.073, 2.95, 12.149], [7.315, 2.343, 14.03], [7.588, 0.391, 10.326], [0.121, 3.906, 8.996], [8.699, 10.322, 7.87], [7.491, 8.454, 9.296], [6.893, 3.748, 14.665], [6.029, 2.515, 9.927], [0.611, 6.442, 9.534], [1.667, 1.883, 9.558], [2.088, 3.343, 7.36], [3.537, 3.625, 10.006], [8.45, 9.809, 9.395], [4.758, 3.103, 9.121], [8.619, 2.827, 10.08], [7.25, 2.05, 12.274], [5.295, 6.881, 6.391], [5.497, 9.261, 17.344], [7.896, 0.46, 22.952], [7.568, 9.21, 21.139], [5.453, 5.881, 18.741], [5.654, 0.34, 16.042], [1.098, 7.41, 19.244], [10.337, 0.465, 22.901], [5.04, 9.216, 20.942], [3.686, 1.229, 10.989], [2.454, 3.9, 16.466], [1.206, 3.96, 21.427], [2.645, 3.959, 22.954], [5.086, 7.464, 22.901], [9.042, 5.71, 22.527], [9.146, 0.256, 18.632], [7.896, 3.96, 22.956], [2.319, 2.21, 21.14], [10.201, 2.218, 18.715], [10.033, 6.378, 14.012], [0.612, 10.288, 16.397], [7.592, 9.508, 18.246], [6.313, 0.351, 19.343], [2.646, 0.459, 22.953], [6.072, 1.878, 17.076], [6.184, 1.146, 14.242], [1.085, 0.528, 19.197], [7.568, 2.211, 21.14], [3.791, 5.709, 22.528], [3.792, 9.208, 22.527], [6.456, 3.961, 21.429], [0.804, 7.813, 16.678], [2.53, 7.047, 17.52], [0.196, 9.18, 18.544], [2.318, 9.21, 21.139], [3.721, 4.398, 14.846], [9.034, 8.162, 18.303], [3.508, 2.685, 17.703], [0.719, 3.833, 19.399], [1.04, 2.288, 17.151], [5.995, 3.981, 19.3], [1.652, 6.376, 14.043], [0.228, 5.269, 12.252], [5.155, 2.151, 18.799], [1.205, 0.46, 21.428], [9.042, 2.21, 22.529], [10.337, 3.965, 22.898], [10.291, 2.217, 20.943], [9.48, 5.026, 15.237], [7.897, 7.46, 22.953], [1.206, 7.46, 21.425], [9.041, 9.21, 22.528], [2.646, 7.458, 22.952], [10.29, 9.219, 20.942], [10.29, 5.719, 20.942], [4.443, 9.184, 18.984], [9.976, 8.524, 14.617], [9.054, 3.198, 17.414], [2.425, 0.786, 17.476], [2.318, 5.708, 21.139], [5.148, 5.629, 15.483], [6.456, 7.46, 21.428], [1.335, 3.363, 14.894], [6.455, 0.459, 21.427], [7.605, 10.056, 16.328], [7.569, 5.709, 21.141], [10.337, 7.465, 22.898], [6.368, 7.645, 19.278], [3.791, 2.209, 22.529], [5.041, 2.216, 20.945], [5.086, 3.964, 22.9], [5.087, 0.462, 22.9], [5.04, 5.719, 20.944], [6.514, 5.551, 16.998], [1.919, 4.41, 13.393], [3.278, 10.376, 9.213], [6.456, 0.08, 12.608], [3.787, 0.604, 19.003], [0.216, 5.634, 18.938], [10.106, 2.942, 15.636], [1.168, 10.128, 11.965], [4.008, 5.454, 17.281], [8.359, 6.678, 13.063], [7.484, 9.19, 13.457], [2.775, 0.727, 13.385], [1.419, 5.373, 17.324], [7.921, 4.381, 16.324], [8.697, 10.107, 14.762], [3.85, 7.22, 19.033]]}, "structure_after_r2SCAN": {"cell_angstrom": [10.5, 10.5, 28.0], "elements": "O Si O Si O O O Si Si Si Si O O O O O O O Si O O O O O O O O Si Si O O O Si Si Si Si O O O O O Si O Si Si O O Si O O O Si Si Si O O Si O O O O O O O O O O Si Si O O Si O O O Hf Hf O O O O Hf Hf O O Hf O O O Hf Hf O Hf O O O O O O Hf Hf Hf O Hf Hf O O O O O O O O O Hf Hf Hf O O O O Hf Hf O O O Hf O O Hf O Hf Hf O Hf O O O O Hf O O O O O Mg Sr Mg O Mg Mg O O O O Sr O Mg Mg O", "tags": "0001110010001000011100110010001011000011000011100001111111001111101111101221112211222212211111211122221112111111111222212222221111212121221222221111111111111111", "positions_angstrom": [[5.39, 8.342, 5.678], [2.246, 3.444, 5.762], [2.34, 6.485, 7.746], [3.111, 7.043, 13.951], [8.913, 5.477, 10.244], [3.846, 7.166, 12.471], [1.194, 2.421, 5.044], [0.856, 8.887, 6.26], [8.984, 4.184, 9.303], [4.861, 2.137, 6.376], [2.404, 6.354, 6.116], [0.125, 1.775, 7.369], [9.921, 9.513, 9.998], [1.341, 10.381, 5.822], [5.27, 7.155, 7.993], [6.27, 3.005, 6.388], [5.158, 4.375, 8.236], [9.067, 1.465, 14.316], [1.117, 8.401, 15.357], [6.4, 7.312, 11.746], [3.773, 2.955, 5.469], [7.704, 4.504, 8.272], [4.983, 9.525, 12.458], [6.418, 6.645, 14.253], [3.962, 6.274, 5.748], [1.108, 8.76, 7.858], [1.956, 8.421, 10.065], [6.443, 4.4, 7.241], [5.823, 9.786, 6.291], [7.312, 9.922, 5.702], [10.414, 7.613, 11.581], [1.628, 7.661, 5.522], [7.356, 7.284, 13.114], [7.425, 1.957, 10.608], [0.986, 2.712, 8.349], [5.941, 8.342, 8.849], [6.418, 5.698, 6.249], [5.719, 9.681, 7.92], [2.386, 8.477, 14.282], [3.087, 8.551, 17.637], [4.353, 1.982, 7.927], [0.433, 1.247, 5.866], [5.031, 0.62, 5.818], [8.786, 10.09, 6.255], [0.607, 8.976, 11.046], [4.892, 8.458, 10.091], [3.988, 6.632, 15.255], [1.553, 7.498, 8.759], [9.752, 8.802, 5.992], [9.444, 0.815, 5.403], [1.853, 4.984, 5.426], [2.722, 2.303, 10.767], [10.284, 6.137, 10.871], [4.984, 8.094, 11.772], [4.047, 0.04, 15.63], [2.086, 2.746, 12.101], [7.604, 2.056, 13.926], [7.59, 0.31, 10.315], [0.121, 3.906, 8.996], [8.699, 10.322, 7.87], [7.515, 8.42, 9.22], [7.148, 3.444, 14.609], [6.07, 2.468, 9.891], [0.494, 6.487, 9.399], [1.693, 1.822, 9.496], [2.088, 3.343, 7.36], [3.571, 3.526, 10.037], [8.48, 9.757, 9.378], [4.791, 3.079, 9.125], [8.645, 2.732, 9.938], [7.418, 2.038, 12.197], [5.295, 6.881, 6.391], [5.958, 8.677, 17.071], [8.426, -0.178, 22.702], [8.098, 8.572, 20.889], [5.915, 5.276, 18.519], [6.062, -0.243, 15.781], [1.564, 6.774, 18.976], [10.866, -0.174, 22.652], [5.569, 8.578, 20.693], [3.729, 1.07, 10.902], [2.968, 3.276, 16.35], [1.735, 3.321, 21.178], [3.175, 3.32, 22.704], [5.616, 6.826, 22.651], [9.571, 5.072, 22.278], [9.607, -0.326, 18.423], [8.426, 3.321, 22.706], [2.848, 1.571, 20.89], [10.688, 1.614, 18.512], [10.334, 5.958, 13.846], [1.03, 9.71, 16.281], [8.063, 8.944, 17.944], [6.814, -0.278, 19.088], [3.176, -0.18, 22.704], [6.5, 1.271, 16.821], [6.54, 0.816, 14.077], [1.564, -0.085, 18.987], [8.098, 1.573, 20.891], [4.32, 5.071, 22.279], [4.321, 8.57, 22.278], [6.985, 3.323, 21.179], [1.248, 7.164, 16.354], [2.975, 6.452, 17.265], [0.638, 8.576, 18.392], [2.848, 8.572, 20.89], [4.152, 3.875, 14.611], [9.497, 7.592, 17.996], [3.989, 2.078, 17.582], [1.277, 3.198, 19.15], [1.525, 1.678, 16.965], [6.511, 3.357, 19.019], [1.968, 5.905, 13.791], [0.332, 5.139, 11.977], [5.661, 1.515, 18.59], [1.734, -0.178, 21.178], [9.572, 1.572, 22.28], [10.866, 3.327, 22.648], [10.82, 1.579, 20.694], [9.887, 4.497, 14.995], [8.426, 6.821, 22.703], [1.736, 6.822, 21.176], [9.571, 8.571, 22.278], [3.175, 6.82, 22.702], [10.82, 8.581, 20.692], [10.819, 5.08, 20.693], [4.942, 8.54, 18.747], [10.305, 8.083, 14.45], [9.561, 2.719, 17.252], [2.9, 0.165, 17.317], [2.848, 5.07, 20.889], [5.64, 5.076, 15.245], [6.985, 6.822, 21.178], [1.855, 2.701, 14.756], [6.985, -0.179, 21.177], [8.052, 9.568, 16.05], [8.098, 5.071, 20.892], [10.867, 6.827, 22.649], [6.839, 7.037, 19.02], [4.321, 1.571, 22.28], [5.57, 1.577, 20.695], [5.616, 3.326, 22.651], [5.616, -0.177, 22.65], [5.569, 5.08, 20.694], [6.988, 5.134, 16.774], [2.467, 3.991, 13.471], [3.295, 10.284, 9.145], [6.727, -0.211, 12.45], [4.29, -0.044, 18.795], [0.706, 4.978, 18.706], [10.558, 2.508, 15.459], [1.137, 10.053, 12.018], [4.488, 4.826, 17.016], [8.609, 6.314, 12.938], [7.792, 8.868, 13.237], [2.917, 0.505, 13.415], [1.878, 4.756, 17.066], [8.398, 3.93, 16.24], [9.107, 9.725, 14.492], [4.317, 6.593, 18.776]]}, "run_times": ["melt and quench of 2 cells with the learned potential PET-MAD, 64 runs (160 atoms): 2,382 to 5,599 s each on 4 vCPUs (AMD EPYC, Intel Xeon).", "r²SCAN relaxation, 128 runs (160 atoms): 110 to 929 s each on 16 vCPUs (AMD EPYC, Intel Xeon).", "HSE06 single point, 4 runs (160 atoms): 426 to 671 s each on 16 vCPUs (AMD EPYC)."]}